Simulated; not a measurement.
{"step": "Ga• + HF → Ga–F + H", "site": "a dangling bond on Ga, backed by three N", "place": "0.9 Å into the Al₀.₂₅Ga₀.₇₅N from interface 1, the Ga face, (0001), of Al₀.₂₅Ga₀.₇₅N under Al₂O₃", "stack": "Al₂O₃ on Al₀.₂₅Ga₀.₇₅N(0001)", "series": ["a molecule that passivates one dangling bond and frees an H atom (at H159, a dangling bond on Ga, backed by three N) in a stack of Al₂O₃ on Al₀.₂₅Ga₀.₇₅N(0001), by the molecule", "X• + HF → X–F + H (X is the site's own atom), at the dangling bond that H159 leaves in a stack of Al₂O₃ on Al₀.₂₅Ga₀.₇₅N(0001), and in stacks of the same bonding, by the channel's share of Al"], "model": "The clean cell has 285 atoms and is 11.5 × 11.5 Å in the plane. It repeats 13 Å of Al₀.₂₅Ga₀.₇₅N and 11 Å of amorphous Al₂O₃, with no vacuum. The cell is a periodic stack of 13 Å of Al₀.₂₅Ga₀.₇₅N(0001), at GaN's r²SCAN lattice in the plane, and 11 Å of amorphous Al₂O₃, of about 3.2 g/cm³. The alloy's Al atoms lie at random, while its band edges are those of an ordered crystal. The channel's two faces have 12 N–Al, 10 Ga–O, 4 Al–O, 3 N–H and 1 Ga–H bonds. The film has just enough oxygen to close every shell. The learned potentials NEP89 and PET-MAD melted the film and cooled it over about 110 ps, with restraints that kept the faces' chosen bonds, the layers and a small dipole, and hindered its crystallising. It was chosen from several such quenches for a clean gap and a weak field in the channel, in r²SCAN, as Al₂O₃ on GaN(0001), whose elements were then changed. r²SCAN made and undid 24 defects in it, to let it settle, and relaxed its atoms and its period. A real interface has many local structures, and this is only one model. The disorder of so small a cell leaves a built-in field of about 0.6 V/nm in the film, in HSE06, which shifts its levels with depth. The Al₂O₃ has partly ordered, following the crystal, with its O in five planes, so it is no true glass, though its band edges are taken as the glass's.", "method": "Plane-wave PAW DFT in our DFT code, with waves that fade out about a cutoff of 510 eV and end at 561, the one k-point (¼, ¼, ¼) and 0.01 eV of Gaussian smearing. A model of springs sketched routes for this step, with its possible partners and the sides from which they meet. A learned potential followed those, and proposed 2 routes. The meta-GGA r²SCAN took a single point at each one's top, and relaxed the ends of each, with all atoms free in a fixed lattice. It ran a climbing-image nudged elastic band of five inner images on 1 of them. The screened hybrid HSE06 then relaxed that route's ends and band again. The values in the double range-separated hybrid HISS and the long-range corrected hybrid LC-ωPBE are single points on HSE06's structures. The values in r²SCAN+rVV10 and the GGA RPBE are single points on r²SCAN's structures. The periodic images of each stage's fitted dipole are removed by this study's own model of layered dielectrics. Every functional's start, top and end were solved with a search for lower electronic states. This is one step at one site of one model, and another mechanism can be lower. The energies have no vibrations, tunnelling or temperature.", "known_errors": "Against 10 measured activation energies of H₂'s reaction with dangling bonds and of the H's loss, with zero-point terms, HSE06 was 0.35 eV off on average (16% of their size). That missed our marks, but beat predicting no change between like cases. The others' mean misses were: HISS 0.36 eV (17%), r²SCAN 0.39 eV (18%). At the Si and Ge of a channel, its barriers counted from H₂ in the gas were on average 0.33 eV too low (21%), and its energies to free an H atom 0.48 eV too high (18%). Some of the measured barriers count from H₂ dissolved in the oxide, which could move that first error by 0.1 eV (6%) either way. Those are all in Si, SiGe, SiC or SiO₂, and no other material's, passivant's or step's energy was checked. In 162 cases drawn at random, a wider search from another seed found a top over 0.1 eV lower in r²SCAN for 11, by up to 1.05 eV (65% of its barrier). In 124 cases, VASP's r²SCAN barrier on the same structures differed by 0.01 eV on average (0.9%). A site alone was relaxed once from the clean stack's structure, with no search for lower forms. ", "notes": ["In HSE06 and r²SCAN the H that is given off ends bonded to Ga136, and not as a free atom.", "In r²SCAN another route's start, with the reactants placed otherwise, lies 0.25 eV under this one's, so the barrier from there is that much higher."], "conventions": "The reaction energy is the end's less the start's. Each is this route's own local minimum, with the reactants or the products side by side, and their lowest form can lie well under it. Atoms keep their numbers in the clean stack, but for added ones and the site's own H, which follow those, and z runs across the layers. Each near atom is given in one periodic image, so a bond may cross the cell's edge. An IAO charge is an atom's charge in our DFT code's intrinsic atomic orbitals.", "bonds_in_HSE06": {"broken": ["F286–H287"], "formed": ["Ga136–H287", "Ga144–F286", "Al199–F286"]}, "barrier_eV": {"HSE06": 0.87, "HISS": 0.87, "LC-ωPBE": 0.75, "r²SCAN": 0.76, "r²SCAN+rVV10": 0.77, "RPBE": 0.82}, "reverse_barrier_eV": {"HSE06": 0.6, "HISS": 0.7, "LC-ωPBE": 0.65, "r²SCAN": 0.62, "r²SCAN+rVV10": 0.62, "RPBE": 0.4}, "reaction_energy_eV": {"HSE06": 0.28, "HISS": 0.17, "LC-ωPBE": 0.1, "r²SCAN": 0.14, "r²SCAN+rVV10": 0.15, "RPBE": 0.43}, "eV over the neutral dangling bond alone and HF in the gas": {"start": {"HSE06": 0.48, "HISS": 0.45, "LC-ωPBE": 0.47, "r²SCAN": 0.26, "r²SCAN+rVV10": 0.06, "RPBE": 0.93}, "top": {"HSE06": 1.35, "HISS": 1.32, "LC-ωPBE": 1.22, "r²SCAN": 1.02, "r²SCAN+rVV10": 0.82, "RPBE": 1.76}, "end": {"HSE06": 0.75, "HISS": 0.62, "LC-ωPBE": 0.57, "r²SCAN": 0.39, "r²SCAN+rVV10": 0.21, "RPBE": 1.36}}, "eV over the neutral passivated site alone and a free H atom": {"start": {"HSE06": -0.01, "HISS": 0.17, "LC-ωPBE": 0.24, "r²SCAN": -0.1, "r²SCAN+rVV10": -0.19, "RPBE": -0.08}, "top": {"HSE06": 0.86, "HISS": 1.05, "LC-ωPBE": 0.99, "r²SCAN": 0.66, "r²SCAN+rVV10": 0.57, "RPBE": 0.75}, "end": {"HSE06": 0.27, "HISS": 0.34, "LC-ωPBE": 0.34, "r²SCAN": 0.04, "r²SCAN+rVV10": -0.04, "RPBE": 0.35}}, "reaction_energy_between_the_separated_parts_eV": {"HSE06": 0.49, "HISS": 0.27, "LC-ωPBE": 0.23, "r²SCAN": 0.35, "r²SCAN+rVV10": 0.25, "RPBE": 1.01}, "agreement_of_the_functionals": {"spread_of_the_barrier": "0.12 eV, or 14% of HSE06's barrier", "all_give_the_reaction_energy_one_sign": true}, "paths": {"HSE06": {"distance_along_it_angstrom": [0.0, 0.73, 1.36, 2.21, 3.15, 3.58, 4.32], "uncorrected_energy_eV": [0.0, 0.36, 0.87, 0.69, 0.47, 0.4, 0.28], "lengths_angstrom": {"Ga136–H287": [3.91, 3.51, 3.27, 2.64, 2.13, 2.0, 1.87], "Ga144–F286": [2.48, 2.35, 2.04, 1.84, 1.79, 1.8, 1.84], "Al199–F286": [3.61, 3.52, 3.48, 3.27, 2.81, 2.44, 1.97], "F286–H287": [0.98, 0.97, 1.37, 1.83, 2.27, 2.37, 2.51]}}, "r²SCAN": {"distance_along_it_angstrom": [0.0, 0.02, 1.25, 2.08, 2.24, 3.39, 4.24], "uncorrected_energy_eV": [0.0, 0.0, 0.76, 0.59, 0.54, 0.28, 0.14], "lengths_angstrom": {"Ga136–H287": [3.91, 3.92, 3.3, 2.7, 2.57, 1.99, 1.86], "Ga144–F286": [2.48, 2.48, 2.08, 1.86, 1.84, 1.8, 1.84], "Al199–F286": [3.63, 3.63, 3.53, 3.35, 3.3, 2.59, 1.98], "F286–H287": [0.99, 0.99, 1.37, 1.83, 1.9, 2.37, 2.48]}}}, "hydrogen's_vibrations_in_r²SCAN": {"moving_atoms_with_all_others_held": ["H287"], "harmonic_modes_per_cm": {"start": [973, 1030, 2587], "top": ["147i", 419, 1224], "end": [407, 557, 843]}, "zero_point_energy_to_add_eV": {"barrier": {"H": -0.183, "D": -0.129}, "reverse_barrier": {"H": -0.01, "D": -0.007}, "reaction_energy": {"H": -0.173, "D": -0.122}}}, "rates": {"about": "Estimates as (kT/h) exp(−barrier/kT), with any zero-point term above, and with no entropy or tunnelling. They are for atoms that already lie as at that end, so the supply of a reactant isn't in them. A barrier under 0.15 eV has none, nor has a path with no top between its ends, or an end that is held or that lies over a dip. The isotope ratio is from the harmonic partition functions of the modes above. An error of 0.1 eV is a factor of 18 at 125 °C, and of 6 at 400 °C.", "forward at 125 °C": {"log10_per_second": {"HSE06": 4.2, "HISS": 4.2, "LC-ωPBE": 5.7, "r²SCAN": 5.6, "r²SCAN+rVV10": 5.5, "RPBE": 4.9}, "spread_in_decades": 1.5, "rate_over_that_with_D_for_every_moving_H": 4.3}, "forward at 400 °C": {"log10_per_second": {"HSE06": 8.0, "HISS": 8.0, "LC-ωPBE": 8.9, "r²SCAN": 8.8, "r²SCAN+rVV10": 8.8, "RPBE": 8.4}, "spread_in_decades": 0.9, "rate_over_that_with_D_for_every_moving_H": 2.4}, "reverse at 125 °C": {"log10_per_second": {"HSE06": 5.5, "HISS": 4.2, "LC-ωPBE": 4.8, "r²SCAN": 5.2, "r²SCAN+rVV10": 5.2, "RPBE": 8.0}, "spread_in_decades": 3.8, "rate_over_that_with_D_for_every_moving_H": 1.3}, "reverse at 400 °C": {"log10_per_second": {"HSE06": 8.7, "HISS": 8.0, "LC-ωPBE": 8.4, "r²SCAN": 8.6, "r²SCAN+rVV10": 8.6, "RPBE": 10.2}, "spread_in_decades": 2.2, "rate_over_that_with_D_for_every_moving_H": 1.4}}, "electrons_in_HSE06": {"gap of Al₀.₂₅Ga₀.₇₅N, eV": 3.71, "start": {"iao_charges": {"F286": -0.44, "H287": 0.42, "Ga144": 0.6}, "hirshfeld_spins": {"Ga144": 0.4, "N130": 0.1, "Al199": 0.06}, "localised orbitals over the valence edge of Al₀.₂₅Ga₀.₇₅N": [{"eV": 2.53, "spin": "up", "filling": 1.0, "largest_shares": {"Ga144": 0.36, "N130": 0.11, "H287": 0.08, "N135": 0.06}}]}, "top": {"iao_charges": {"F286": -0.46, "H287": 0.14, "Ga144": 0.84}, "hirshfeld_spins": {"H287": 0.26, "F286": 0.26, "Ga144": 0.14, "N130": 0.07}, "localised orbitals over the valence edge of Al₀.₂₅Ga₀.₇₅N": [{"eV": 1.09, "spin": "up", "filling": 1.0, "largest_shares": {"H287": 0.39, "F286": 0.2, "N130": 0.08, "O272": 0.07}}, {"eV": 3.8, "spin": "down", "filling": 0.0, "largest_shares": {"H287": 0.31, "F286": 0.18, "Ga144": 0.08, "N130": 0.07}}]}, "end": {"iao_charges": {"F286": -0.48, "H287": 0.04, "Ga144": 0.98}, "hirshfeld_spins": {"H287": 0.39, "O151": 0.27, "Ga136": 0.09}, "localised orbitals over the valence edge of Al₀.₂₅Ga₀.₇₅N": [{"eV": 0.3, "spin": "up", "filling": 1.0, "largest_shares": {"H287": 0.41, "O151": 0.27}}, {"eV": 3.48, "spin": "down", "filling": 0.0, "largest_shares": {"H287": 0.41, "O151": 0.22}}]}}, "ends_in_HSE06": {"start": [{"atom": "F286", "bonds_angstrom": {"H287": 0.98}}, {"atom": "H287", "bonds_angstrom": {"F286": 0.98}}, {"atom": "Ga144", "bonds_angstrom": {"N135": 1.986, "N126": 2.0, "N130": 2.008}, "bond_angles_degrees": [108.3, 109.9, 110.2]}], "end": [{"atom": "F286", "bonds_angstrom": {"Ga144": 1.837, "Al199": 1.974}, "bond_angles_degrees": [135.6]}, {"atom": "H287", "bonds_angstrom": {"Ga136": 1.872}}, {"atom": "Ga144", "bonds_angstrom": {"F286": 1.837, "N135": 1.923, "N126": 1.927, "N130": 1.93}, "bond_angles_degrees": [93.4, 103.3, 110.5, 113.2, 116.4, 116.6]}]}, "near_atoms_in_HSE06_angstrom": {"start": {"H287": [-0.38, -0.62, 0.85], "F286": [-0.82, -1.38, 0.41], "Ga144": [-0.39, -0.04, -1.63], "O272": [0.0, 0.42, 1.76], "Al199": [0.07, 2.07, 0.97], "O163": [1.73, 2.22, 0.14], "N135": [0.94, -1.37, -2.25], "O160": [-1.38, 2.6, 0.03], "N130": [0.08, 1.75, -2.41], "Al186": [1.5, -0.37, 2.52], "Al271": [-1.69, 0.27, 2.71], "Al148": [1.76, 2.15, -1.69], "N126": [-2.23, -0.58, -2.22], "Ga136": [2.71, -0.97, -1.53], "O151": [2.96, -1.54, 0.28], "O176": [1.22, -2.09, 2.39], "O165": [0.86, -3.39, 0.09], "Ga150": [0.48, -3.15, -1.71], "Ga145": [-1.31, 2.95, -1.81], "O171": [-3.18, -0.43, 2.1], "O162": [-3.06, -2.43, -0.02], "N121": [3.08, 0.9, -2.23], "Al147": [-2.68, -2.35, -1.73], "O225": [3.23, -0.01, 2.36], "O256": [-0.97, -1.24, 3.65], "Al204": [-0.26, -2.74, 3.09], "O232": [-1.3, -3.74, 2.03], "Ga120": [0.93, -1.37, -4.21], "Al115": [0.04, 1.68, -4.28], "Al230": [4.35, -1.13, 1.47], "Ga111": [-2.2, -0.59, -4.2], "N99": [-0.42, -0.08, -4.83]}, "top, those over 0.1 Å from the start": {"H287": [0.0, 0.0, 0.0], "F286": [-0.77, -1.13, -0.01], "Ga144": [-0.42, -0.14, -1.76], "O272": [0.01, 0.51, 1.9]}, "end, those over 0.1 Å from the start": {"H287": [1.96, -0.26, 0.07], "F286": [-0.47, 0.35, -0.11], "Ga144": [-0.44, -0.05, -1.9], "O272": [0.02, 0.51, 2.15], "Al199": [-0.01, 1.93, 0.99], "O160": [-1.41, 2.71, 0.04], "Al186": [1.48, -0.39, 2.64], "O151": [3.05, -1.65, 0.3], "O165": [0.8, -3.3, 0.12], "O162": [-2.92, -2.36, 0.01], "O256": [-1.03, -1.32, 3.73]}}, "run_times": ["r²SCAN relaxation in our DFT code (285 atoms): 55 s on 16 vCPUs (AMD EPYC).", "r²SCAN single point with a search for lower states in our DFT code, 6 runs (284 to 286 atoms): 111 to 444 s each on 16 vCPUs (AMD EPYC, Intel Xeon).", "sketches of the reaction's routes from a model of springs: 4 s on 2 vCPUs (AMD EPYC).", "searches for saddles and their ends with a learned potential, and not DFT (286 atoms): 26 s on one shared H100.", "r²SCAN single point in our DFT code, 2 runs (286 atoms): 77 to 85 s each on 16 vCPUs (AMD EPYC).", "r²SCAN relaxation of a reaction's end in our DFT code, 6 runs (284 to 286 atoms): 103 to 568 s each on 16 vCPUs (Intel Xeon).", "r²SCAN elastic band in our DFT code (286 atoms): 1,168 s on 32 vCPUs (Intel Xeon).", "HSE06 relaxation in our DFT code (285 atoms): 322 s on 16 vCPUs (AMD EPYC).", "HSE06 single point with a search for lower states in our DFT code, 6 runs (284 to 286 atoms): 33 to 49 s each on one H200.", "HSE06 relaxation of a reaction's end in our DFT code, 4 runs (284 to 286 atoms): 17 to 28 s each on one H200.", "HSE06 elastic band in our DFT code (286 atoms): 207 s on one H200.", "HISS single point with a search for lower states in our DFT code, 6 runs (284 to 286 atoms): 48 to 60 s each on one H200.", "RPBE single point with a search for lower states in our DFT code, 6 runs (284 to 286 atoms): 128 to 513 s each on 16 vCPUs (AMD EPYC, Intel Xeon).", "r²SCAN+rVV10 single point with a search for lower states in our DFT code, 6 runs (284 to 286 atoms): 195 to 398 s each on 16 vCPUs (AMD EPYC, Intel Xeon).", "LC-ωPBE single point with a search for lower states in our DFT code, 6 runs (284 to 286 atoms): 64 to 97 s each on one H200.", "r²SCAN displacements of hydrogen in our DFT code, 3 runs (286 atoms): 303 to 467 s each on 16 vCPUs (AMD EPYC, Intel Xeon)."]}